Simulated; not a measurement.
{"material": "amorphous SiO₂/largely crystalline HfO₂ with an oxide layer of 75% Tc and 25% Zr", "family": "dipole layers between amorphous silica and largely crystalline hafnia", "design": {"dopant": "Tc", "codopant": "Zr", "share": 25}, "added_cations_1e14_per_cm2": {"Tc": 5.44, "Zr": 1.81}, "method": "Learned potentials made this structure. NEP89 quenched the two films, and PET-MAD relaxed them, and then, with every mass set to 25 u, melted the middle of the stack at 5000 K, held it at 3200 K for 4.5 ps, cooled it to 1400 K in 9 ps and then to 100 K, and relaxed it. r²SCAN at 500 eV (PAW, Γ point, dipole correction) then relaxed it for up to 12 steps, towards 0.12 eV/Å. Atoms tagged 0 stayed where the potentials put them, and those tagged 2 moved as one body. The undoped stacks' and crystalline oxides' values were calculated beforehand in the DFT code, with the same PAW files. A threshold shift is the vacuum step of a blank, which is the same stack with a layer of HfO₂, less this stack's. In trials with Tc alone, no chain of bonds joined the silica to the hafnia in 8 of 11 cells. The shift of such a cell is that of two separate faces with the oxide between them, and not of a bonded gate stack.", "check_against_measurements": "This method missed its check: for six elements, differences between mean shifts were 0.32 V off, where 0.25 was allowed and predicting no change gives 0.44. That supports a large change's direction, and not its size. The other quantities are unchecked. No measured shift was compared for Tc. No measured shift was compared for Zr.", "limits": "There is no silicon channel, gate metal or fixed charge, and the layer was put at the interface by hand. The potentials have no explicit long-range electrostatics. PET-MAD's energies favour large dipoles more than r²SCAN's do, so it probably exaggerates differences between layers. The slab's free faces can set its gap. The melt's height is fixed by an assumed volume for each oxide, which the added thickness mostly repeats.", "note": "This is one small glass. Its step scatters from glass to glass by 0.6 to 1.2 V, depending on the layer, so only the mean of many is a prediction. A state's shares are as the DFT code divides it among the atoms, and another division would give other shares.", "zero_of_the_shifts": "The blank only adds HfO₂ to HfO₂, which should shift nothing, yet its vacuum step lies 0.26 ± 0.05 V from that of the stack with no layer, for an unknown cause. So the zero of these shifts is unsure by about that much, and those from the blank were mostly more negative than the measured ones. This layer's mean shift is negative from the blank and positive from the stack with no layer, so the calculation doesn't show which way it moves a threshold.", "left_out_of_the_mean_because": "the gap was under 0.2 eV", "r2SCAN": {"vacuum_step_hafnia_less_silica_eV": 1.565, "slab_gap_eV": 0.029, "highest_filled_state_shares": {"O": 0.95, "Si": 0.0, "Hf": 0.04, "Zr": 0.0, "Tc": 0.0}, "lowest_empty_state_shares": {"O": 0.49, "Si": 0.01, "Hf": 0.0, "Zr": 0.0, "Tc": 0.5}, "threshold_shift_V": -3.426, "largest_force_left_eV_per_angstrom": 0.101, "dopants": {"Tc": {"effective_coordination_number": 3.77, "oxygen_bond_angstrom": 1.716, "share_of_its_oxygens_on_Si": 0.17, "share_of_its_oxygens_on_Hf": 0.21}, "Zr": {"effective_coordination_number": 4.82, "oxygen_bond_angstrom": 2.046, "share_of_its_oxygens_on_Si": 0.0, "share_of_its_oxygens_on_Hf": 0.8}}, "Si_O_Si_bridges": 46, "oxygens_on_one_Si": 4, "O_O_bonds": 0}, "structure_from_the_learned_potentials": {"cell_angstrom": [10.5, 10.5, 32.0], "elements": "O O O O Si O Si O O O O O Si O O Si Si Si O Si Si O O O Si O Si O O Si O O O Si O O O O O Si Si O O Si O O O O O Si Si O O O O O O Si Si O Si O O O Si Si O O Si O O Si O Hf Hf O O O O O O O O O O O O Hf O O Hf Hf O O O Hf Hf O O Hf O Hf Hf O Hf Hf Hf Hf O O Hf O Hf O O O O O O O O O O Hf O O O O Hf Hf Hf Hf O O O O Hf O Hf O O Hf O O O O Zr O O O O O O O O Tc O Tc Tc O O O O Zr O O Tc O Tc O Tc O O O O O O", "tags": "010011110010000101000110111100010010000011101100100010111111000110101101212112222211122112221222111211121121112222121111211121222112122222212111111111111111111111111111111111111", "positions_angstrom": [[7.958, 3.794, 7.829], [6.126, 8.68, 10.287], [5.118, 6.359, 5.528], [9.864, 5.05, 6.278], [2.914, 9.654, 9.733], [0.776, 2.799, 9.935], [3.204, 4.461, 11.215], [6.759, 10.291, 12.325], [9.252, 0.925, 7.98], [0.346, 1.408, 5.847], [4.742, 4.401, 11.741], [6.62, 9.999, 7.842], [1.799, 3.466, 8.791], [5.679, 4.941, 7.617], [5.818, 0.955, 5.67], [10.387, 7.948, 13.478], [1.825, 1.175, 6.524], [6.088, 8.886, 11.904], [1.164, 7.209, 6.735], [4.845, 2.131, 6.22], [5.746, 4.946, 5.985], [6.426, 3.792, 9.879], [6.65, 2.449, 12.018], [1.703, 10.051, 6.53], [0.969, 1.291, 10.486], [4.664, 8.917, 12.686], [7.956, 6.542, 12.031], [7.323, 5.038, 12.104], [5.318, 7.782, 7.858], [0.31, 5.913, 7.309], [3.46, 8.271, 6.184], [2.324, 3.539, 12.259], [8.858, 8.914, 9.009], [5.643, 9.071, 8.792], [2.783, 8.61, 10.966], [2.117, 8.838, 8.609], [7.311, 4.863, 5.52], [4.976, 3.59, 5.468], [1.847, 2.175, 7.812], [2.095, 8.552, 7.01], [9.509, 7.51, 9.588], [10.131, 9.539, 13.197], [7.863, 0.766, 10.224], [9.296, 1.217, 6.35], [9.252, 6.916, 12.941], [3.104, 3.855, 9.69], [4.357, 10.012, 9.109], [9.771, 6.56, 8.335], [8.382, 6.801, 10.496], [6.4, 3.652, 8.301], [5.002, 7.804, 6.258], [8.697, 2.614, 5.774], [0.41, 7.567, 10.422], [8.28, 0.032, 5.801], [10.355, 0.19, 10.143], [8.865, 1.275, 12.701], [2.565, 5.959, 11.14], [8.987, 0.035, 9.286], [7.524, 1.101, 11.791], [1.305, 7.504, 12.834], [6.719, 10.214, 6.205], [3.318, 1.574, 5.947], [5.481, 2.404, 7.73], [0.918, 1.273, 12.125], [10.267, 0.644, 13.156], [8.514, 4.124, 6.332], [2.383, 0.628, 10.112], [6.064, 8.851, 5.58], [6.291, 3.941, 11.466], [6.835, 7.598, 12.506], [1.253, 4.799, 8.042], [1.775, 7.378, 11.295], [6.254, 2.401, 24.708], [9.382, 9.368, 22.272], [7.719, 2.399, 26.101], [9.365, 9.802, 20.115], [10.386, 4.112, 22.922], [1.001, 5.902, 24.711], [1.002, 9.406, 24.708], [1.004, 2.405, 24.718], [8.977, 9.415, 24.51], [3.765, 7.655, 26.467], [3.335, 1.781, 17.82], [8.095, 4.623, 20.384], [3.51, 8.672, 18.1], [6.571, 4.147, 26.53], [3.728, 9.416, 24.512], [2.975, 9.665, 22.479], [5.149, 7.828, 22.889], [3.764, 4.153, 26.478], [5.141, 7.65, 25.001], [7.724, 5.898, 26.1], [2.273, 5.494, 21.617], [1.326, 7.654, 26.52], [8.98, 2.402, 24.519], [5.135, 0.652, 25.0], [3.771, 10.472, 18.9], [8.123, 7.38, 21.646], [5.465, 0.974, 18.673], [10.385, 0.655, 25.003], [4.757, 0.44, 22.955], [1.375, 4.395, 19.981], [6.365, 8.168, 21.364], [6.577, 7.65, 26.526], [1.246, 7.285, 21.402], [3.968, 7.038, 19.076], [7.724, 9.403, 26.097], [3.895, 2.112, 22.282], [10.016, 0.68, 22.837], [10.287, 2.811, 20.604], [2.474, 5.902, 26.097], [6.251, 9.401, 24.711], [2.472, 2.403, 26.105], [9.011, 4.154, 26.474], [3.558, 0.327, 20.806], [1.32, 0.652, 26.529], [1.47, 0.148, 18.952], [7.857, 4.701, 17.663], [10.229, 7.49, 22.839], [7.421, 9.922, 21.767], [9.011, 0.651, 26.475], [10.488, 5.75, 20.704], [0.852, 7.907, 19.28], [3.854, 6.229, 22.433], [6.568, 0.652, 26.526], [7.627, 6.944, 15.998], [3.762, 0.655, 26.474], [1.323, 4.156, 26.532], [10.389, 7.655, 24.998], [6.661, 0.693, 20.222], [9.002, 5.585, 22.226], [10.388, 4.151, 25.006], [5.788, 2.222, 21.24], [8.978, 5.904, 24.514], [9.016, 7.656, 26.467], [3.731, 5.9, 24.514], [2.472, 9.406, 26.095], [3.728, 2.407, 24.519], [5.136, 4.148, 25.005], [7.314, 4.646, 22.703], [6.252, 5.898, 24.715], [0.613, 2.308, 22.308], [5.333, 6.208, 20.766], [2.305, 2.938, 21.194], [5.39, 9.456, 15.455], [5.391, 3.725, 19.063], [6.216, 4.259, 21.153], [7.955, 7.396, 18.717], [0.502, 1.402, 14.412], [10.023, 9.466, 17.488], [0.286, 3.888, 18.37], [2.004, 6.108, 16.235], [4.026, 4.162, 16.8], [8.072, 1.656, 19.285], [5.963, 2.431, 16.567], [2.024, 2.389, 13.725], [2.449, 7.684, 23.041], [4.752, 2.9, 17.633], [0.198, 9.482, 19.018], [3.281, 7.882, 20.791], [10.061, 6.386, 17.497], [3.339, 1.362, 13.786], [10.492, 7.781, 15.078], [9.023, 3.39, 19.107], [2.125, 3.457, 14.985], [4.614, 4.18, 22.652], [4.276, 8.648, 14.495], [2.663, 5.612, 19.014], [7.31, 6.362, 17.547], [10.267, 4.894, 15.17], [0.351, 6.226, 16.021], [5.577, 6.435, 17.832], [2.172, 0.985, 22.878], [0.969, 9.338, 21.553], [5.685, 9.243, 19.852], [4.351, 7.005, 14.83], [2.724, 9.226, 14.81]]}, "structure_after_r2SCAN": {"cell_angstrom": [10.5, 10.5, 32.0], "elements": "O O O O Si O Si O O O O O Si O O Si Si Si O Si Si O O O Si O Si O O Si O O O Si O O O O O Si Si O O Si O O O O O Si Si O O O O O O Si Si O Si O O O Si Si O O Si O O Si O Hf Hf O O O O O O O O O O O O Hf O O Hf Hf O O O Hf Hf O O Hf O Hf Hf O Hf Hf Hf Hf O O Hf O Hf O O O O O O O O O O Hf O O O O Hf Hf Hf Hf O O O O Hf O Hf O O Hf O O O O Zr O O O O O O O O Tc O Tc Tc O O O O Zr O O Tc O Tc O Tc O O O O O O", "tags": "010011110010000101000110111100010010000011101100100010111111000110101101212112222211122112221222111211121121112222121111211121222112122222212111111111111111111111111111111111111", "positions_angstrom": [[7.958, 3.794, 7.829], [6.125, 8.694, 10.284], [5.118, 6.359, 5.528], [9.864, 5.05, 6.278], [2.912, 9.657, 9.739], [0.775, 2.786, 9.929], [3.188, 4.482, 11.243], [6.839, 10.263, 12.317], [9.252, 0.925, 7.98], [0.346, 1.408, 5.847], [4.736, 4.394, 11.73], [6.62, 9.999, 7.842], [1.799, 3.466, 8.791], [5.679, 4.941, 7.617], [5.818, 0.955, 5.67], [10.371, 7.953, 13.532], [1.825, 1.175, 6.524], [6.092, 8.893, 11.911], [1.164, 7.209, 6.735], [4.845, 2.131, 6.22], [5.746, 4.946, 5.985], [6.418, 3.786, 9.874], [6.646, 2.432, 11.998], [1.703, 10.051, 6.53], [0.98, 1.283, 10.502], [4.662, 9.002, 12.669], [7.941, 6.541, 12.041], [7.327, 5.027, 12.085], [5.318, 7.782, 7.858], [0.31, 5.913, 7.309], [3.46, 8.271, 6.184], [2.286, 3.623, 12.324], [8.858, 8.914, 9.009], [5.643, 9.071, 8.792], [2.755, 8.627, 10.972], [2.117, 8.838, 8.609], [7.311, 4.863, 5.52], [4.976, 3.59, 5.468], [1.847, 2.175, 7.812], [2.095, 8.552, 7.01], [9.5, 7.506, 9.597], [10.134, 9.557, 13.242], [7.871, 0.778, 10.207], [9.296, 1.217, 6.35], [9.226, 6.957, 12.934], [3.082, 3.86, 9.714], [4.357, 10.012, 9.109], [9.771, 6.56, 8.335], [8.372, 6.804, 10.5], [6.4, 3.652, 8.301], [5.002, 7.804, 6.258], [8.697, 2.614, 5.774], [0.405, 7.566, 10.409], [8.28, 0.032, 5.801], [10.371, 0.183, 10.132], [8.911, 1.304, 12.64], [2.566, 5.985, 11.133], [8.996, 0.034, 9.292], [7.548, 1.102, 11.786], [1.274, 7.512, 12.839], [6.719, 10.214, 6.205], [3.318, 1.574, 5.947], [5.481, 2.404, 7.73], [0.965, 1.229, 12.134], [10.284, 0.659, 13.171], [8.514, 4.124, 6.332], [2.391, 0.642, 10.078], [6.064, 8.851, 5.58], [6.286, 3.932, 11.469], [6.781, 7.566, 12.487], [1.253, 4.799, 8.042], [1.753, 7.389, 11.311], [6.245, 2.305, 24.764], [9.368, 9.278, 22.328], [7.71, 2.303, 26.157], [9.38, 9.722, 20.168], [10.377, 4.022, 22.978], [0.992, 5.806, 24.768], [0.992, 9.31, 24.764], [0.994, 2.308, 24.774], [8.968, 9.318, 24.567], [3.756, 7.559, 26.523], [3.415, 1.489, 17.745], [8.072, 4.562, 20.402], [3.568, 8.515, 18.09], [6.562, 4.051, 26.586], [3.719, 9.32, 24.568], [2.982, 9.58, 22.529], [5.152, 7.72, 22.932], [3.754, 4.057, 26.534], [5.132, 7.554, 25.058], [7.714, 5.802, 26.156], [2.3, 5.42, 21.613], [1.317, 7.558, 26.576], [8.97, 2.306, 24.575], [5.126, 0.556, 25.056], [3.851, 10.28, 18.98], [8.118, 7.29, 21.716], [5.518, 0.852, 18.73], [10.376, 0.558, 25.059], [4.758, 0.344, 23.008], [1.378, 4.304, 20.04], [6.359, 8.061, 21.407], [6.567, 7.553, 26.582], [1.232, 7.197, 21.47], [3.947, 6.904, 19.147], [7.714, 9.307, 26.153], [3.887, 2.026, 22.343], [10.005, 0.585, 22.891], [10.289, 2.736, 20.656], [2.464, 5.806, 26.153], [6.241, 9.305, 24.768], [2.463, 2.307, 26.162], [9.002, 4.057, 26.53], [3.591, 0.258, 20.868], [1.31, 0.555, 26.586], [1.557, 0.003, 19.066], [7.84, 4.609, 17.672], [10.223, 7.396, 22.901], [7.413, 9.814, 21.817], [9.001, 0.555, 26.532], [10.487, 5.656, 20.766], [0.856, 7.784, 19.338], [3.849, 6.128, 22.499], [6.559, 0.556, 26.582], [7.594, 6.881, 16.052], [3.752, 0.558, 26.53], [1.314, 4.059, 26.588], [10.379, 7.558, 25.054], [6.653, 0.622, 20.323], [9.003, 5.494, 22.28], [10.378, 4.055, 25.062], [5.775, 2.154, 21.307], [8.969, 5.808, 24.57], [9.006, 7.559, 26.524], [3.722, 5.803, 24.57], [2.463, 9.31, 26.152], [3.719, 2.31, 24.576], [5.126, 4.052, 25.062], [7.31, 4.545, 22.739], [6.243, 5.801, 24.771], [0.601, 2.21, 22.366], [5.324, 6.119, 20.786], [2.299, 2.853, 21.276], [5.281, 9.575, 15.454], [5.374, 3.537, 19.054], [6.216, 4.17, 21.198], [7.858, 7.244, 18.803], [0.452, 1.502, 14.412], [10.098, 9.415, 17.565], [0.262, 3.857, 18.414], [1.982, 6.066, 16.281], [4.022, 3.893, 16.768], [8.064, 1.586, 19.411], [6.053, 2.228, 16.578], [1.985, 2.472, 13.789], [2.452, 7.585, 23.086], [4.804, 2.662, 17.624], [0.246, 9.383, 19.111], [3.26, 7.816, 20.819], [10.046, 6.319, 17.545], [3.341, 1.509, 13.85], [10.479, 7.734, 15.113], [9.021, 3.309, 19.167], [2.128, 3.468, 15.1], [4.612, 4.1, 22.707], [4.194, 8.762, 14.476], [2.655, 5.483, 19.015], [7.251, 6.248, 17.584], [10.257, 4.862, 15.167], [0.328, 6.17, 16.076], [5.518, 6.256, 17.82], [2.166, 0.882, 22.928], [0.951, 9.242, 21.577], [5.65, 9.148, 19.908], [4.261, 7.12, 14.797], [2.632, 9.352, 14.704]]}, "run_times": ["melt and quench of 2 cells with the learned potential PET-MAD, 64 runs (177 atoms): 2,389 to 5,946 s each on 4 vCPUs (AMD EPYC, Intel Xeon).", "r²SCAN relaxation, 128 runs (177 atoms): 175 to 1,146 s each on 16 vCPUs (AMD EPYC, Intel Xeon).", "HSE06 single point, 2 runs (177 atoms): 829 to 1,433 s each on 16 vCPUs (AMD EPYC, Intel Xeon)."]}